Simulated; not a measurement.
{"material": "amorphous La₀.₉Hf₀.₁O₁.₅₅ on Si", "family": "amorphous insulators on silicon, germanium and other cubic channels", "design": {"channel": "Si", "host": "La", "guest": "Hf", "share": 0.1, "nitrogen": 0}, "what": "one cell of amorphous La₀.₉Hf₀.₁O₁.₅₅", "formula": "Hf4La32O56", "method": "Quenched from the melt with the learned potential PET-MAD, which also gave the vibrations, and relaxed with its cell in r²SCAN (our DFT code). The gap with vibrations is from one snapshot, so its difference from the gap at rest is noisy. A gap is at Γ. It passes over one filled level for every 20 anions, and up to as many empty ones that are spread over fewer than ten atoms. The optical permittivity is from r²SCAN in VASP.", "check_against_measurements": {"summary": "This method failed its check, against internal photoemission from one group on 12 channels and photoemission from seven groups on silicon. Between channels, a change in the insulator's conduction edge over the channel's valence edge was 0.68 eV off (root mean square), where 0.5 was allowed and predicting no change gives 0.70. A change of insulator was 0.69 eV off for electrons, against 0.64, and 0.87 for holes, against 0.92. Without silica, both were about twice as far off as predicting no change. Against internal photoemission, the conduction edges of insulators other than silica lay 0.5 eV too low on silicon, on average, and 0.5 eV too high on germanium. Barriers for holes were 0.7 eV too high on average, and Al₂O₃'s and HfO₂'s on silicon 0.9 to 2.3 eV too high. Nine of the alloy channels weren't compared, SiGe among them. The channel's gap, which the barrier for electrons subtracts, is unchecked, as are the density, the permittivity and the bonds.", "properties": {}}, "caveats": ["By our own rule, a cell is partly crystallised if its cations' strongest Bragg peak is over half a perfect crystal's. Glassy ones have 0.15 to 0.4 of it, and some lie between.", "The hybrid's gaps of these glasses can miss those of real films by about 2 eV either way. Silica's is 9.9 eV against a measured 8.9 (Afanas'ev and Stesmans, 2000)."], "quench_ps": 13.8, "partly_crystallised": true, "density_g_cm3": 6.402, "optical_permittivity_zz": 4.187, "gap_ev": {"r2scan": 3.878, "hse06": 4.84, "dielectric_dependent_pbe0": 5.478, "dielectric_dependent_pbe0_with_vibrations": 5.162}, "cations": {"Hf": {"anions_around": 5.25, "median_bond_angstrom": 2.054}, "La": {"anions_around": 6.375, "median_bond_angstrom": 2.46}}, "largest_force_left_ev_angstrom": 0.037, "structure_from_learned_potential": {"lattice_angstrom": [[11.56, 0.0, 0.0], [0.0, 11.56, 0.0], [0.0, 0.0, 11.56]], "sites_fractional": [["La", 0.0673, 0.8371, 0.0202], ["La", 0.1599, 0.2267, 0.7716], ["O", 0.754, 0.9516, 0.5021], ["O", 0.9202, 0.5987, 0.349], ["La", 0.495, 0.1563, 0.897], ["O", 0.7872, 0.0907, 0.1161], ["La", 0.4202, 0.8261, 0.213], ["O", 0.8639, 0.7511, 0.0226], ["La", 0.3737, 0.8652, 0.9065], ["La", 0.38, 0.4199, 0.9295], ["O", 0.4183, 0.5135, 0.754], ["O", 0.146, 0.0853, 0.616], ["La", 0.7107, 0.897, 0.0854], ["La", 0.3598, 0.7677, 0.5107], ["O", 0.5879, 0.3926, 0.9704], ["O", 0.6107, 0.4913, 0.2079], ["O", 0.2007, 0.5031, 0.9453], ["Hf", 0.9101, 0.4073, 0.322], ["O", 0.7612, 0.9323, 0.8892], ["O", 0.8698, 0.2267, 0.4052], ["La", 0.6086, 0.5999, 0.0446], ["O", 0.0086, 0.8028, 0.239], ["O", 0.6806, 0.6016, 0.839], ["O", 0.1677, 0.0481, 0.2669], ["O", 0.7457, 0.678, 0.56], ["O", 0.9478, 0.2368, 0.7065], ["O", 0.543, 0.8355, 0.5735], ["O", 0.0567, 0.7504, 0.84], ["La", 0.6895, 0.3023, 0.1382], ["O", 0.5237, 0.4628, 0.4882], ["La", 0.2018, 0.1146, 0.0537], ["La", 0.9457, 0.4341, 0.6341], ["La", 0.348, 0.4073, 0.5911], ["La", 0.6711, 0.6081, 0.3683], ["La", 0.0003, 0.4158, 0.0066], ["Hf", 0.9005, 0.6593, 0.1802], ["O", 0.0405, 0.6127, 0.0874], ["O", 0.8306, 0.3003, 0.9848], ["O", 0.2618, 0.7822, 0.0574], ["La", 0.8636, 0.7008, 0.8243], ["O", 0.1902, 0.9745, 0.8864], ["La", 0.6722, 0.9748, 0.7177], ["La", 0.893, 0.7971, 0.5072], ["O", 0.3772, 0.2378, 0.7029], ["O", 0.5919, 0.9449, 0.2678], ["O", 0.3386, 0.2476, 0.4516], ["O", 0.4863, 0.6954, 0.3526], ["O", 0.6866, 0.1645, 0.7955], ["O", 0.013, 0.6287, 0.6169], ["La", 0.9346, 0.0988, 0.5602], ["La", 0.2288, 0.6027, 0.1354], ["O", 0.27, 0.5937, 0.5589], ["O", 0.3809, 0.0089, 0.067], ["O", 0.4871, 0.99, 0.7911], ["O", 0.0053, 0.2981, 0.2132], ["O", 0.5592, 0.171, 0.0813], ["O", 0.0374, 0.412, 0.4414], ["O", 0.135, 0.8259, 0.4989], ["O", 0.4137, 0.5432, 0.0917], ["Hf", 0.5901, 0.9444, 0.4445], ["O", 0.4012, 0.9514, 0.4077], ["O", 0.7213, 0.4239, 0.639], ["La", 0.6532, 0.2935, 0.4882], ["La", 0.1234, 0.8976, 0.7062], ["La", 0.9343, 0.0993, 0.2423], ["O", 0.154, 0.4083, 0.6883], ["O", 0.916, 0.4992, 0.8325], ["O", 0.565, 0.0953, 0.5228], ["O", 0.7552, 0.4242, 0.3852], ["O", 0.9185, 0.9124, 0.6711], ["La", 0.1197, 0.6067, 0.432], ["O", 0.8606, 0.4844, 0.1611], ["La", 0.45, 0.1202, 0.2371], ["O", 0.7326, 0.7141, 0.2049], ["La", 0.5954, 0.5916, 0.6605], ["O", 0.9787, 0.9751, 0.403], ["O", 0.5646, 0.2695, 0.3059], ["O", 0.5362, 0.7922, 0.0416], ["O", 0.2362, 0.481, 0.3108], ["La", 0.183, 0.6036, 0.7578], ["La", 0.7301, 0.3748, 0.8311], ["La", 0.1786, 0.2803, 0.3341], ["La", 0.3634, 0.0918, 0.5715], ["O", 0.3145, 0.2685, 0.1923], ["Hf", 0.1236, 0.8931, 0.3364], ["O", 0.0608, 0.2288, 0.9447], ["O", 0.3078, 0.2323, 0.9277], ["O", 0.2928, 0.7859, 0.722], ["O", 0.0089, 0.0218, 0.0636], ["La", 0.8807, 0.1164, 0.9261], ["O", 0.2431, 0.7608, 0.3077], ["La", 0.4383, 0.4335, 0.2832]]}, "structure_after_r2scan": {"lattice_angstrom": [[12.002, 0.128, 0.059], [0.128, 11.379, -0.256], [0.059, -0.256, 11.507]], "sites_fractional": [["La", 0.0944, 0.8319, 0.0476], ["La", 0.162, 0.2731, 0.7615], ["O", 0.7453, 0.9315, 0.5247], ["O", 0.9111, 0.6755, 0.3742], ["La", 0.4709, 0.1207, 0.9428], ["O", 0.8011, 0.0715, 0.1113], ["La", 0.4012, 0.8157, 0.2019], ["O", 0.9053, 0.7621, 0.0441], ["La", 0.3712, 0.8438, 0.8968], ["La", 0.419, 0.4165, 0.8651], ["O", 0.4128, 0.5575, 0.7099], ["O", 0.2105, 0.0959, 0.6584], ["La", 0.6896, 0.9049, 0.0985], ["La", 0.3535, 0.7786, 0.525], ["O", 0.5725, 0.2894, 0.9437], ["O", 0.6352, 0.4631, 0.202], ["O", 0.2009, 0.4807, 0.8961], ["Hf", 0.8964, 0.4016, 0.3052], ["O", 0.7629, 0.908, 0.905], ["O", 0.8099, 0.2504, 0.3203], ["La", 0.6, 0.5942, 0.0561], ["O", 0.0101, 0.8561, 0.255], ["O", 0.6084, 0.5234, 0.8561], ["O", 0.1605, 0.0711, 0.289], ["O", 0.7482, 0.7312, 0.692], ["O", 0.9585, 0.265, 0.6723], ["O", 0.5575, 0.7738, 0.5141], ["O", 0.0676, 0.7612, 0.8545], ["La", 0.6827, 0.2499, 0.1324], ["O", 0.5299, 0.4796, 0.4649], ["La", 0.1973, 0.1301, 0.0496], ["La", 0.9322, 0.4518, 0.6089], ["La", 0.345, 0.4369, 0.5516], ["La", 0.6559, 0.6209, 0.3556], ["La", 0.9758, 0.401, 0.002], ["Hf", 0.9053, 0.6853, 0.1982], ["O", 0.0714, 0.6299, 0.1654], ["O", 0.8275, 0.2826, 0.9878], ["O", 0.2806, 0.7371, 0.0477], ["La", 0.8814, 0.7064, 0.8433], ["O", 0.2128, 0.9596, 0.9098], ["La", 0.6778, 0.9354, 0.7364], ["La", 0.9006, 0.799, 0.5444], ["O", 0.3797, 0.3033, 0.6932], ["O", 0.5815, 0.923, 0.284], ["O", 0.3413, 0.2454, 0.4451], ["O", 0.4861, 0.6477, 0.2602], ["O", 0.75, 0.1302, 0.7666], ["O", 0.9858, 0.6433, 0.6501], ["La", 0.8693, 0.1099, 0.5915], ["La", 0.2337, 0.546, 0.0845], ["O", 0.248, 0.6165, 0.5285], ["O", 0.3596, 0.9988, 0.0949], ["O", 0.4876, 0.9796, 0.782], ["O", 0.0143, 0.2909, 0.2035], ["O", 0.5721, 0.0896, 0.1043], ["O", 0.0222, 0.4276, 0.4129], ["O", 0.1038, 0.838, 0.5223], ["O", 0.4244, 0.4999, 0.06], ["Hf", 0.59, 0.9382, 0.452], ["O", 0.4152, 0.9626, 0.4524], ["O", 0.7117, 0.4075, 0.6386], ["La", 0.6523, 0.3105, 0.4583], ["La", 0.1278, 0.9305, 0.7249], ["La", 0.9425, 0.0929, 0.2404], ["O", 0.1472, 0.4299, 0.6413], ["O", 0.8894, 0.4932, 0.8476], ["O", 0.5862, 0.1108, 0.5134], ["O", 0.7855, 0.4696, 0.4249], ["O", 0.9285, 0.9576, 0.7057], ["La", 0.1202, 0.6239, 0.3827], ["O", 0.879, 0.5068, 0.1707], ["La", 0.4289, 0.1097, 0.27], ["O", 0.7332, 0.7136, 0.1945], ["La", 0.6048, 0.5865, 0.6661], ["O", 0.9757, 0.0248, 0.4369], ["O", 0.5491, 0.2606, 0.292], ["O", 0.5297, 0.7893, 0.0305], ["O", 0.2458, 0.4806, 0.2979], ["La", 0.1727, 0.6154, 0.735], ["La", 0.7283, 0.3406, 0.824], ["La", 0.1761, 0.285, 0.3383], ["La", 0.3945, 0.1193, 0.6026], ["O", 0.312, 0.2539, 0.1911], ["Hf", 0.1131, 0.9255, 0.3704], ["O", 0.0557, 0.226, 0.925], ["O", 0.3126, 0.2314, 0.9169], ["O", 0.286, 0.7987, 0.7144], ["O", 0.026, 0.0249, 0.0612], ["La", 0.8904, 0.0836, 0.9235], ["O", 0.2421, 0.8012, 0.3342], ["La", 0.4418, 0.4307, 0.2559]]}, "run_times": ["r²SCAN and HSE06 on the channel's crystal in our DFT code (8 atoms): 26 s on 16 vCPUs (Intel Xeon).", "melt, quench and vibrations of the glass with PET-MAD, 6 runs (92 atoms): 702 to 2,034 s each on 4 vCPUs (AMD EPYC, Intel Xeon).", "r²SCAN relaxation of the glass in our DFT code, 6 runs (92 atoms): 170 to 773 s each on 16 vCPUs (AMD EPYC, Intel Xeon).", "levels of the glass in our DFT code, once with HSE06 and twice with dielectric-dependent PBE0, 6 runs (92 atoms): 469 to 843 s each on 16 vCPUs (AMD EPYC, Intel Xeon).", "melt and quench of the insulator on the channel with PET-MAD, 10 runs (206 atoms): 466 to 1,811 s each on 16 vCPUs (AMD EPYC, Intel Xeon).", "r²SCAN relaxation of the stack in our DFT code, 10 runs (206 atoms): 131 to 297 s each on 16 vCPUs (AMD EPYC, Intel Xeon)."]}